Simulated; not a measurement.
{"step": "AlH3(N(CH3)3)* → AlH3* + N(CH3)3*", "covered_by": "Al*, 19 in the cell, or 16.4 a nm²", "face": "Al₃Sc(111)", "about": "Part of a network of reactions for the thermal atomic layer deposition of Al3Sc on itself. The slab was cut from the crystal at rev-vdW-DF2's lattice (a = 4.094 Å), and is 7.3 Å thick, with its lowest 50% of atoms held and Al and Sc outermost. In rev-vdW-DF2 it had the lowest surface energy of 9 endings of 5 low-index faces that aren't polar, each in its smallest cell, at chemical potentials midway between those of the film's equilibria with its two neighbouring solids. In rev-vdW-DF2's tests of this slab with Cl, CO and an adatom, a finer k-mesh than the energies' moved an energy of adsorption by up to 0.03 eV (2.3%), a wider cell (where the site was the same) by 0.04 eV (2.8%), and more held layers by 0.11 eV (7.6%), where the percentages are of those energies' mean size.", "method": "Plane-wave PAW DFT in our DFT code. rev-vdW-DF2 made the structures and vibrations, from starts that learned potentials proposed, and r²SCAN+rVV10, optB88-vdW and RPBE are single points on those structures. optB88-vdW is close kin to rev-vdW-DF2, so their agreement shows little. RPBE has no dispersion, so it binds large fragments too weakly, to the slab and to each other. A star marks what is adsorbed. Energies are electronic, with no zero-point energy unless they say so. PET-MAD ran with D3 dispersion. The slab is Al48Sc16, with its lowest 32 atoms held, in a cell of 1.16 nm² by 30 Å, with a dipole correction. Its k-mesh is 2×2 shifted for structures and 3×3 shifted for energies, which are extrapolated from a Gaussian smearing of 0.2 eV. Each energy had a search for lower electronic states. rev-vdW-DF2's also tested for a magnet, and the other methods have spin only where it found one. In a bond or a structure the slab's atoms are marked (s) and the layer's (l), and z is from the slab's highest atom under the layer alone. Atoms count as bonded within 1.22 times the sum of their covalent radii plus 0.1 Å, and hollows of different stacking aren't told apart. Wavenumbers are with the slab held still, so by the reduced mass the stretch of a bond to one of its atoms is too low, by up to about half where that atom is much the lighter. The layer is held still too, so the stretch of a heavy atom's bond to one of its light atoms can be several times too low. The layer serves as the surface. Its atoms stay near their places in the lowest arrangement found in which all touch the slab, and none of the slab's moves by over about 1.8 Å. Each energy is taken against that layer alone. Whatever the equation names is added to the whole layer. Whether such a layer would form, or last at a process's temperature, isn't tested here. Each reactant and product is at its lowest found, in a cell of its own with the whole layer.", "the_layer_alone_in_rev-vdW-DF2": {"copies_by_their_bonds": {"Al to 2 Al and 1 Sc": 5, "Al to 1 Al": 5, "Al to 1 Al and 1 Sc": 4, "Al to 1 Sc": 2, "Al to 3 Al": 2, "Al to 2 Al": 1}, "contacts_of_bonding_length_between_copies": {"Al–Al": 57}}, "search": "The learned potential PET-MAD began 36 scans and 80 guesses with the bonds half made, and refined the lowest. DFT tried 4 of its lowest paths, and a lower one may exist. Moves between sites are taken to be faster than the step.", "known_errors": ["Against 15 barriers of small molecules on Ru, Rh, Ir and NiAl, derived from measurements (three are those of functionals that match molecular beams, one of them RPBE), the mean absolute error was 0.41 eV (46% of the mean size) in rev-vdW-DF2, 0.50 (55%) in r²SCAN+rVV10, 0.35 (39%) in optB88-vdW and 0.16 (18%) in RPBE. On average rev-vdW-DF2 put the 7 from the gas 0.56 eV (77%) too low, the 5 splittings on the surface 0.29 eV (31%) too low and the 3 recombinations 0.28 eV (22%) too high. In rev-vdW-DF2, 29 differences between them of over 0.2 eV (0.87 on average) were 58% off, and 86% had the right sign. So rev-vdW-DF2 missed our pass mark (0.2 eV and 25%, with differences under 50% off and 85% right in sign). RPBE met it. Trends between faces are barely tested. No measured case had a halogen, a precursor or a large ligand, or was on Mo or a silicide.", "In all 26 whole reactions that were checked against tabulated enthalpies (of metal halides, carbonyls and RuO₄), all four methods put the way from the gaseous precursor to the film too far uphill, by a mean 1.6 to 1.9 eV a molecule (47% to 57% of the mean size). Their spread doesn't show this error, and how it's shared among the steps is unknown.", "That check is of clean faces. Among spectators only two values were checked, water's binding among O on Ru and CO's barrier to burning among O on Rh (with 0.44 of a layer, against the measured 0.5), and the mean absolute error was 0.18 eV (20% of the mean size) in rev-vdW-DF2, 0.33 (37%) in r²SCAN+rVV10, 0.18 (21%) in optB88-vdW and 0.27 (30%) in RPBE. These are too few for a pass.", "A lower arrangement may exist. A fragment that is no step's reactant has seldom had such a start.", "Of 161 random states and tops on covered faces, a search twice as long from another seed found one lower by over 0.1 eV for 29 (18%), by 1.12 eV at most, and only a higher one for 25. It found one for 1 of the 2 that had none.", "In 14 random cases with no spin in the narrower cells, VASP's r²SCAN+rVV10 gave the saddles' heights over their two ends within 0.008 eV of this program's on average (1.0% of their mean size), and 0.04 eV at worst."], "outcome": "On the lowest proposed path DFT couldn't converge this step's saddle, so the barrier is only an estimate, which may be too high or too low. The top is no stationary point: DFT relaxed it with its reacting coordinates held where PET-MAD's path was highest, and with springs on any other bond within the adsorbate that was about to part. Its distances from the slab were held too, as a first relaxation slid away from that point or was otherwise unsound. ", "top_above_the_reactants_eV": {"clean": {"rev-vdW-DF2": 0.65, "r²SCAN+rVV10": 0.76, "optB88-vdW": 0.63, "RPBE": 0.52}}, "top_above_the_free_molecule_eV": {"clean": {"rev-vdW-DF2": -0.85, "r²SCAN+rVV10": -0.86, "optB88-vdW": -0.87, "RPBE": -0.18}}, "in_rev-vdW-DF2": {"apart": {"AlH3(N(CH3)3)*": "Al to 4 Al; H to 1 Al (×2)"}, "at_the_top": {"bonds_to_the_slab_Å": {"Al1–Al(l)": [2.58, 2.77, 2.95], "H15–Al(l)": [1.81], "H17–Al(l)": [1.73]}, "own_bonds_Å": {"C2–N6": 1.46, "N6–C7": 1.46, "N6–C11": 1.46, "Al1–H15": 1.76, "Al1–H16": 1.6, "Al1–H17": 1.75}, "bader_charge_e": "not given, as its basins were doubtful", "work_function_eV": {"the_layer_alone": 4.22, "with_it": 4.06}, "wavenumbers_cm-1": "30 38 44 66 87 113 120 156 234 257 274 285 370 381 388 415 418 528 594 817 1022 1023 1030 1073 1078 1078 1164 1186 1232 1249 1254 1360 1385 1387 1418 1422 1425 1429 1442 1451 1454 1832 2817 2822 2833 2946 2952 2967 2991 2995 3013", "structure_Å": "Al1 0.00 0.00 4.60; C2 -0.33 4.20 6.09; H3 -0.58 4.90 5.28; H4 -0.89 3.27 5.92; H5 -0.68 4.65 7.05; N6 1.10 3.93 6.08; C7 1.86 5.16 6.23; H8 1.65 5.67 7.19; H9 2.94 4.94 6.18; H10 1.61 5.85 5.41; C11 1.45 2.99 7.14; H12 1.25 3.41 8.15; H13 2.51 2.73 7.08; H14 0.86 2.07 7.04; H15 -1.55 0.82 4.82; H16 0.23 -1.02 5.80; H17 1.07 1.35 4.93; Al(l) -0.11 0.01 2.02; Al(l) 1.84 1.70 3.42; Al(l) -2.38 1.11 3.24"}}, "doubts": ["Some of these results are doubtful; see the notes after them."], "notes_on_the_results": {"doubts": ["AlH3(N(CH3)3)* moves an atom of the slab or the layer by 1.24 Å, so it doesn't simply lie on the face as that was cut.", "In rev-vdW-DF2 2 of 5 starts of AlH3(N(CH3)3)* on the clean face didn't stay as they were. The lowest of those became AlH2(N(CH3)3)* + H*, 0.21 eV below the given state, which may be short-lived.", "On PET-MAD 14 of 112 starts of AlH3(N(CH3)3)* on the clean face broke up, so it may split as it lands. Its state is only the lowest that stayed whole.", "The top moves an atom of the slab or the layer by 0.91 Å, so it doesn't simply lie on the face as that was cut."]}, "run_times": ["a search for a fragment's layers with the learned potential PET-MAD (84 atoms): 1,716 s on 16 vCPUs (AMD EPYC).", "anneals by molecular dynamics, and relaxations with a learned potential, and not DFT (83 atoms): 96 s on one shared H100.", "relaxations with a learned potential, and not DFT (83 atoms): 1 s on one shared H100.", "rev-vdW-DF2 relaxation of a slab in our DFT code, 5 runs (83 atoms): 60 to 80 s each on 16 vCPUs (AMD EPYC).", "rev-vdW-DF2 single point on a slab in our DFT code, with a search for lower electronic states, 6 runs (83 to 100 atoms): 15 to 331 s each on 16 vCPUs (AMD EPYC, Intel Xeon).", "a search for a fragment's poses with the learned potential PET-MAD (100 atoms): 3,195 s on 16 vCPUs (Intel Xeon).", "a search for a step's saddles with the learned potential PET-MAD (100 atoms): 3,300 s on 16 vCPUs (Intel Xeon).", "rev-vdW-DF2 search for a saddle and its ends in our DFT code, with the learned potential PET-MAD choosing the steps (100 atoms): 1,831 s on 16 vCPUs (AMD EPYC).", "r²SCAN+rVV10 single point on a slab in our DFT code, with a search for lower electronic states, 3 runs (83 to 100 atoms): 81 to 339 s each on 16 vCPUs (AMD EPYC, Intel Xeon).", "optB88-vdW single point on a slab in our DFT code, with a search for lower electronic states, 3 runs (83 to 100 atoms): 30 to 57 s each on 16 vCPUs (AMD EPYC).", "RPBE single point on a slab in our DFT code, with a search for lower electronic states, 3 runs (83 to 100 atoms): 24 to 67 s each on 16 vCPUs (AMD EPYC, Intel Xeon).", "rev-vdW-DF2 relaxation of a held top in our DFT code, with the learned potential PET-MAD choosing the steps (100 atoms): 234 s on 16 vCPUs (Intel Xeon).", "rev-vdW-DF2 force constants of an adsorbate by finite differences in our DFT code, 3 runs (100 atoms): 301 to 779 s each on 16 vCPUs (AMD EPYC)."]}